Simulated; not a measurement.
{"film": "amorphous In–Ga–Zn oxide (In:Ga:Zn = 2:1:1)", "defect": "one added H", "series": "Added H atoms in amorphous In–Ga–Zn oxide (In:Ga:Zn = 2:1:1), from site to site", "method": "Plane-wave PAW DFT in our DFT code, at the one k-point (¼, ¼, ¼) and at the film's own fixed lattice. r²SCAN found the structures, with the middle of a smooth cutoff at 330 eV in the searches and then at 540 eV. HSE06, DD-PBE0 and HISS are single points at those structures, at 510 eV. DD-PBE0 has 1/ε∞ = 0.267 of exact exchange, by the film's calculated ε∞, and HISS is a double range-separated hybrid. An even number of electrons was relaxed without spin, and then tested for a lower magnetic state in r²SCAN, but in the hybrids only at saddles with a narrow gap. \"HSE06, relaxed\" is no single point, but has each structure converged again in HSE06. At each charge DFT relaxed starting structures about the site, and for a full shell that stayed there a learned potential proposed more. The lowest form at the site was taken, which needn't be the lowest in the cell. Where hops were searched, it then settled, step by step, into any lower minimum that it reaches with its electrons kept, either over less than 0.2 eV or, if that minimum is no hop away, by a way no higher than its lowest hop. Values are for the settled form unless they say otherwise. H was searched throughout one sphere, of radius 3.5 Å about an O, so its forms lie at different places. At +1 it's a hydroxyl. At −1 it was searched as H⁻ on metal, and separately as a hydroxyl beside two electrons that metals trap within 4.2 Å of the H, and a level takes the lower of those in each method unless it says otherwise. That second search mostly began by drawing two metals together as the O between them made way. It had no learned potential, hops or settling, so how fast its form arises is unknown, and charge 0 wasn't started from it. A formation energy has the Fermi level at the conduction edge, counts O from ½O₂ and H from ½H₂ at rest, and has Kumagai and Oba's correction for a charge's images. A level (q/q′) is the Fermi level at which those charges tie. Levels are counted from the same method's conduction edge in the perfect cell, with its atoms at rest, so a negative one is in the gap and a positive one in the band. That edge is at Γ, from a 2×2×2 mesh. Electrons that spread over more than a quarter of the atoms are the band's, and give no value. Atoms' shares and charges, lengths and harmonic wavenumbers are r²SCAN's. A free energy adds the ideal gas and three modes for each atom that comes or goes, and no other change in the film's vibrations or edges. To see whether the glass itself had relaxed, each full shell's form was undone, with any missing O put back in the best of up to 25 holes. A form one hop away wasn't, and may include such a gain. It's the end of one of the lowest few hops, and others may end lower. In, Ga and Zn count as bonded to O within 2.65, 2.35 and 2.5 Å, and to H within 2.45, 2.2 and 2.25. A bond to O is broken or made if it passes that by 0.15 Å on both sides. Coordinates are in Å from the O, the vacant site, the H or the middle of two H.", "film's_making": "The film is modelled by 8 cubic, periodic and stoichiometric cells of 171 atoms, with no surface and no hydrogen of their own. A learned potential cooled each from a melt, at 10 K/ps from 1,900 to 700 K, at no pressure. r²SCAN relaxed the cells to zero pressure, though a cube keeps a shear stress of about 1 GPa, and aged them: it put a vacancy (neutral, and +2) or a proton at each O, or a hydride beside each metal atom, relaxed, undid that and relaxed again, and kept any form that was over 0.04 eV lower with no O–O or metal–metal bond. A wider search can still find lower ones. A sputtered or ALD film isn't made so, and its structure may differ.", "known_errors": "At 34 sites r²SCAN's search was repeated with twice the effort and another seed. Of their 60 forms, 49 kept their energy within 0.05 eV. Seven came out lower, by up to 0.4 eV (about 30% of r²SCAN's gap), and four higher, by up to 0.75. Forms in five compositions were relaxed again in cells eight times as large, in r²SCAN at the lower cutoff and with no new search. Some bare vacancies then gave their electrons to the band, and fell by 0.4 to 1.5 eV (30% of r²SCAN's gap or more), so the small cell can hold forms that a film wouldn't. They were all three neutral ones whose filled level lay within 0.3 eV of the conduction edge, three of 13 from there to 0.7, and seven of nine at +1 within 0.6, but none of 13 deeper forms. With electrons kept at the defect, 39 levels moved by 0.05 eV (root mean square; 4% of that gap), and 81 formation energies by 0.06, but 20 others, in which more than five atoms move over 0.5 Å, by 0.18 (15%). At the same structures, 16 r²SCAN levels differed in VASP by 0.04 eV, and 40 formation energies by 0.07 (root mean squares; 3 and 5% of the gap). From each method's conduction edge, 29 levels lay on average 0.57 eV higher in r²SCAN than in the RPA with G₀W₀'s edge, and 0.40 higher in HSE06 (19 and 14% of G₀W₀'s gap). DD-PBE0's and HISS's differed from the RPA's by 2 and 5% of it (root mean squares), though their gaps are 17% wider. Those tests were made before the hydroxyl was searched at −1. With about twice the starts its energy stayed within 0.05 eV at 17 of 24 sites, fell at six, by up to 0.3 eV (about 25% of r²SCAN's gap), and rose at one, by 0.4. A site then also starts from the whole cell's other minima, which lowered about one in eight, by a median of 0.3 eV and up to 1.2. Others may be missed by as much. In cells eight times as large, 20 forms with two electrons trapped beside one H were relaxed again too. Five of the nine whose filled level lay over r²SCAN's conduction edge or within 0.3 eV of it gave them to the band, but none of 11 deeper ones. With their electrons kept, their levels moved by 0.05 eV (root mean square; 3% of r²SCAN's gap). With the hydroxyl, 13 r²SCAN levels differed in VASP by 0.02 eV (2% of the gap), and 11 lay on average 0.57 eV over the RPA's, HSE06's 0.36 over, DD-PBE0's 0.04 under and HISS's 0.06 over (19, 12, 1 and 2% of G₀W₀'s gap). The correction for images puts its whole charge at the H, which by a model of two point charges lowers its level by about 0.02 eV.", "lab_check": "We found no measured thermodynamic level or formation energy of this defect in an amorphous film, so those and their trends with composition are unchecked. r²SCAN and HSE06 make H a shallow donor in crystalline ZnO, In₂O₃ and β-Ga₂O₃, as H or muonium is observed to be, while DD-PBE0 and HISS put its (+1/−1) level 0.3 eV under β-Ga₂O₃'s conduction edge. In dense amorphous InGaZnO₄ each method makes the lowest H⁺ stabler than the lowest H⁻ up to the conduction edge, in all eight cells, and in HSE06 no neutral atom was stable at any of 58 sites, as measured carriers and muons imply. A hydroxyl beside two trapped electrons, which was searched after that check, is stabler than the cell's lowest H⁺ at the edge in one of them in DD-PBE0 and HISS, and in none in r²SCAN or HSE06. With no bar set, H⁻'s filled level there (at the 50 or so sites where it stood out from the valence band) was on average 27% shallower in HSE06 than a measured state that grows with H but may be OH's, and 3 to 6% deeper in HISS and DD-PBE0. Five of hydrogen's harmonic wavenumbers in crystalline ZnO and In₂O₃ were 5.3% from measured ones in r²SCAN (root mean square, with the stretches' anharmonicity taken out), which just misses our bar of 5%. HSE06's gap of amorphous InGaZnO₄ is 21% under measured ones, and DD-PBE0's and HISS's are 8 to 9% over.", "cell": {"atoms": "In36 Ga18 Zn18 O99", "side_Å": 12.94, "film's_density_g/cm³": 6.1}, "site": "cell 8, site 120, an O that was chosen at random, apart from its cell's others", "cell's_gap_eV": {"r²SCAN": 1.18, "HSE06": 2.25, "DD-PBE0": 3.1, "HISS": 3.16, "HSE06, relaxed": 2.33}, "calculated_static_permittivity_in_the_correction": 13.8, "charges": [{"charge": "+1", "starting_structures": "58, of which 5 went to another place or bonding", "hydrogen_is": "a hydroxyl", "hydrogen": [{"nearest_O_Å": 0.997, "next_O_Å": 1.65, "between_those_O_Å": 2.64, "nearest_O's_metals": "Ga at 1.85 Å (4 O), In at 2.14 Å (6 O)", "Bader_charge_e": 0.63}], "from_the_chosen_site_Å": 4.04, "film's_change": {"furthest_move": "Ga by 1.02 Å", "move_over_0.5_Å": "1 Ga, 1 O and 1 Zn", "bonds_broken": "1 In–O, 1 Ga–O and 2 Zn–O", "bonds_made": "1 Ga–O and 2 Zn–O"}, "atoms_within_3.5_Å_xyz": "H 0.00 0.00 0.00; O -0.76 -0.56 0.32; O 1.36 0.73 -0.59; Ga -2.06 -1.02 -0.92; In -0.45 -0.95 2.40; In 0.15 1.32 -2.29; Ga 2.53 -0.68 -0.90; O -1.59 0.09 -2.34; O 1.63 -1.01 2.20; Zn 2.01 2.15 0.91; O 0.27 2.77 1.45; O 1.88 -2.39 -1.29; In 0.23 -3.37 -0.37; O -1.65 -2.82 -1.20; O -1.41 0.91 3.06", "H's_wavenumbers_cm⁻¹": [3042, 1243, 788], "formation_energy_eV": {"r²SCAN": -1.36, "HSE06": -1.25, "DD-PBE0": -0.89, "HISS": -0.92, "HSE06, relaxed": -1.22}, "of_which_the_images'_correction_in_r²SCAN_eV": 0.1, "to_add_for_a_free_energy_eV": {"for its H, against 0.05 bar of H₂": {"100 °C": 0.43}}}, {"charge": "0", "searched_without": "any start from the hydroxyl beside trapped electrons, which with one electron may be a form too, and the lowest", "starting_structures": "2, of which 1 trapped their charge elsewhere in the film and 1 gave electrons to the conduction band", "no_form": "r²SCAN found none here, and the hybrids weren't tried."}, {"charge": "−1", "searched_as": "H⁻ on metal", "starting_structures": "45, of which 8 went to another place or bonding and 9 gave electrons to the conduction band", "hydrogen_is": "H on metal", "hydrogen": [{"nearest_O_Å": 2.35, "its_metals": "In at 1.84 Å (5 O), Ga at 1.89 Å (5 O)", "Bader_charge_e": -0.45}], "from_the_chosen_site_Å": 2.92, "film's_change": {"furthest_move": "O by 1.25 Å", "move_over_0.5_Å": "3 O and 4 Zn", "bonds_broken": "1 In–O and 5 Zn–O", "bonds_made": "1 In–O and 6 Zn–O"}, "atoms_within_3.5_Å_xyz": "H 0.00 0.00 0.00; In 1.37 -1.16 0.39; Ga -0.91 1.53 0.65; O -1.68 -0.09 1.64; O -0.17 2.22 -1.09; O 2.37 0.25 -1.05; Ga -0.85 -1.65 -1.97; O -0.22 -2.67 -0.57; O 0.26 1.84 2.15; O -0.67 0.10 -2.83; O 2.49 0.00 1.81; O -2.60 -1.33 -1.05; O -2.74 1.47 -0.35; Ga -2.71 -1.43 0.76; In 1.21 1.20 -2.67; O 0.71 -2.55 1.94; Zn -0.71 -1.50 2.83; Ga 2.08 1.80 2.10; In -2.07 1.62 -2.27", "H's_wavenumbers_cm⁻¹": [1466, 851, 690], "highest_filled_Kohn–Sham_level_with_over_8%_on_H,_where_near_or_over_the_valence_edge_eV": {"r²SCAN": -1.27, "HSE06": -2.18, "DD-PBE0": -3.02, "HISS": -3.02}, "formation_energy_eV": {"r²SCAN": 1.21, "HSE06": 1.12, "DD-PBE0": 0.76, "HISS": 0.81}, "of_which_the_images'_correction_in_r²SCAN_eV": 0.09}, {"charge": "−1", "searched_as": "a hydroxyl beside two trapped electrons", "starting_structures": "97, of which 62 gave electrons to the conduction band, 3 trapped their charge elsewhere in the film and 11 went to another place or bonding", "hydrogen_is": "a hydroxyl", "hydrogen": [{"nearest_O_Å": 0.973, "next_O_Å": 1.95, "between_those_O_Å": 2.82, "nearest_O's_metals": "Zn at 2.02 Å (4 O), In at 2.11 Å (6 O)", "Bader_charge_e": 0.6}], "trapped_electrons": {"of_the_highest_filled_level": "In with 4 O has 22% (and gains 0.70 e), In with 5 O has 12% (and gains 0.38 e)", "closest_of_those_metals": "In–In at 2.86 Å, against 3.15 in the perfect film"}, "from_the_chosen_site_Å": 2.07, "film's_change": {"furthest_move": "O by 1.23 Å", "move_over_0.5_Å": "2 O", "bonds_broken": "3 In–O and 1 Zn–O", "bonds_made": "1 Ga–O and 1 Zn–O"}, "atoms_within_3.5_Å_xyz": "H 0.00 0.00 0.00; O -0.93 -0.24 0.16; O 1.27 1.17 -0.90; Zn -2.35 0.55 -1.04; O 0.33 -1.02 -2.42; Ga 0.22 0.86 -2.52; In -1.35 -1.12 2.04; O 0.64 -2.03 1.65; In 0.16 2.73 0.19; O -1.08 2.03 -1.70; Zn 0.39 -3.11 0.13; Ga -1.22 -2.10 -2.32; Ga 3.10 1.00 -0.90; In -2.32 2.02 1.43", "H's_wavenumbers_cm⁻¹": [3558, 980, 688], "trapped_electrons'_Kohn–Sham_level_eV": {"r²SCAN": -0.06, "HSE06": -0.56, "DD-PBE0": -1.31, "HISS": -1.01, "HSE06, relaxed": -0.72}, "formation_energy_eV": {"r²SCAN": 1.11, "HSE06": 0.94, "DD-PBE0": 0.61, "HISS": 0.88, "HSE06, relaxed": 0.9}, "of_which_the_images'_correction_in_r²SCAN_eV": 0.07, "to_add_for_a_free_energy_eV": {"for its H, against 0.05 bar of H₂": {"100 °C": 0.44}}, "relaxed_at_+1,_in_r²SCAN_at_the_lower_cutoff": {"over_the_form_given_at_+1_eV": 0.7, "film's_furthest_atom_from_its_first_place_Å": 0.71}}], "level_(+1/−1)_from_the_conduction_edge_eV": {"r²SCAN": 1.23, "HSE06": 1.1, "DD-PBE0": 0.75, "HISS": 0.86, "HSE06, relaxed": 1.06}, "that_level_with_each_form_at_−1_eV": {"searched as H⁻ on metal": {"r²SCAN": 1.28, "HSE06": 1.18, "DD-PBE0": 0.83, "HISS": 0.86}, "searched as a hydroxyl beside two trapped electrons": {"r²SCAN": 1.23, "HSE06": 1.1, "DD-PBE0": 0.75, "HISS": 0.9, "HSE06, relaxed": 1.06}}, "stable_charge_at_the_conduction_edge,_before_any_hop": {"r²SCAN": "+1", "HSE06": "+1", "DD-PBE0": "+1", "HISS": "+1", "HSE06, relaxed": "+1"}, "those_methods_agree_on_it": true, "notes": ["At charge +1, it settled outside the places or the bonding that were searched, and the values are for where it went.", "At charge +1, it settled further once its search was pooled with another in this cell.", "At charge +1, the film doesn't go back once the defect is undone, but in r²SCAN stays 0.16 eV over where it began.", "In the first form at −1, relaxing in HSE06 led to another structure, with a move of 0.7 Å, so that has no value.", "In the first form at −1, the film doesn't go back once the defect is undone, but in r²SCAN stays 0.33 eV over where it began.", "In the second form at −1, in r²SCAN, the highest filled level lies over the conduction edge or within 0.3 eV of it, so in a larger cell the band may take its electrons."], "note_on_the_runs": "A run of rough relaxations has up to four, with the time of all and the steps of the longest.", "run_times": ["rough r²SCAN relaxations of a search, in our DFT code, 33 runs (171 to 172 atoms): 51 to 686 s each on 8 vCPUs (AMD EPYC, Intel Xeon).", "relaxations with a learned potential, and not DFT, 2 runs (172 atoms): 6 s each on one shared H100.", "rough r²SCAN relaxations of a search, in our DFT code, 28 runs (171 to 172 atoms): 129 to 2,581 s each on 4 vCPUs (AMD EPYC, AMD EPYC 9755, Intel Xeon).", "r²SCAN relaxation and single point, in our DFT code, 7 runs (171 to 172 atoms): 231 to 675 s each on 8 vCPUs (AMD EPYC, AMD EPYC 9755, Intel Xeon).", "single points in HSE06, DD-PBE0, HISS, with the search for lower states, in our DFT code, 2 runs (172 atoms): 42 to 53 s each on one H100.", "HSE06 relaxation and single point, in our DFT code, 2 runs (172 atoms): 28 to 46 s each on one H100.", "r²SCAN force constants by finite differences, in our DFT code, 3 runs (172 atoms): 253 to 1,403 s each on 8 vCPUs (AMD EPYC, AMD EPYC 9845, Intel Xeon).", "single points in HSE06, DD-PBE0, HISS, with the search for lower states, in our DFT code, 2 runs (171 to 172 atoms): 39 to 50 s each on one H200.", "HSE06 relaxation and single point, in our DFT code, 2 runs (171 to 172 atoms): 24 to 29 s each on one H200.", "the molecule H₂ in each method, in our DFT code (2 atoms): 179 s on 8 vCPUs (AMD EPYC).", "single points in r²SCAN, HSE06, DD-PBE0, HISS, with the search for lower states, in our DFT code (171 atoms): 142 s on one H100.", "single points in HSE06, with the search for lower states, in our DFT code (171 atoms): 44 s on one H200."]}